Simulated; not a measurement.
{"material": "amorphous Hf₆₇Mg₃₃ oxide", "family": "amorphous high-κ oxides", "design": {"base": "Hf", "second": "Mg", "second_percent": 33, "third": null, "third_percent": 0, "fourth": null, "fourth_percent": 0, "nitrogen": 0}, "nominal_atomic_percent": {"Hf": 25.09, "Mg": 12.36, "O": 62.55}, "method": "One cell of this glass, which learned potentials quenched from the melt and DFT then relaxed. One cell's values scatter about the glass's. Springs kept the hot anions from pairing. So fast a quench leaves more disorder than a real glass has, and the composition may really crystallise or unmix. VASP then calculated the cells in r²SCAN+rVV10 at one k-point, without spin. A cell counts as relaxed if no force is over 0.15 eV/Å. A learned potential proposes how the ions follow a strain or a field, and directions in which it slides are pinned. That can leave one cell's modulus a fifth too high. The moduli are Voigt's averages, an upper bound. Neighbours are counted within 1.32 times the cation's usual distance to its three nearest anions, and their means are over the cations. The mean bond length averages each kind of bond's median. The formation energy is from the elements' crystals and molecules, whose runs had their own cutoff and k-meshes, with no correction. The electrons' responses are plain r²SCAN's. The spectrum is of independent electrons on a finer mesh, with the empty bands raised by HSE06's shift. Tauc's line is fitted where α is 30,000 to 200,000 per cm, and no gap is given where it ends well below the cells' lowest transitions. The index is at 633 nm, from ε∞ in a finite field, with that spectrum's dispersion.", "check_against_measurements": {"summary": "Against measurements on dense films and bulk glasses of oxides and oxynitrides, this method's mean error, and its root-mean-square error in a change, were: density 1% low and 5% (45 cases); Young's modulus 18% low and 21% (29 cases); index 1% high and 3% (34 cases); dielectric constant κ 3% low and 37% (76 cases); Tauc gap 13% low and 23% (31 cases, and 1 with no value). Over amorphous materials of all sorts, they were 1% high and 2% for 50 bond lengths, and 1% high and 13% for 53 coordination numbers. No formation energy or thermal conductivity was compared.", "properties": {"density": {"bar": "met", "least_change_taken_as_resolved": "12%"}, "Young's modulus": {"bar": "missed, with an error in a change of 21% (23% among films), against a bar of 11% and 64% for predicting no change", "least_change_taken_as_resolved": "26%"}, "refractive index": {"bar": "missed, with an error in a change of 4.1% among films, against a bar of 3.5% and 19% for predicting no change", "least_change_taken_as_resolved": "7%"}, "dielectric constant κ": {"bar": "missed, with an error in a change of 37% (45% among films), against a bar of 15% and 90% for predicting no change", "least_change_taken_as_resolved": "57%"}, "Tauc gap": {"bar": "missed, with an error in a change of 23%, against a bar of 9% and 39% for predicting no change", "least_change_taken_as_resolved": "26%"}, "mean bond length": {"bar": "missed, with an error in a change of 2.7% among films, against a bar of 2% and 22% for predicting no change", "least_change_taken_as_resolved": "4%"}, "mean coordination number": {"bar": "missed, with an error in a change of 13% (15% among films), against a bar of 10% and 69% for predicting no change", "least_change_taken_as_resolved": "17%"}}}, "atoms_in_the_cell": {"Hf": 25, "Mg": 12, "O": 62}, "density_g_per_cm3": 7.771, "youngs_modulus_gpa": 133.033, "mean_coordination": 5.676, "mean_bond_length_angstrom": 2.082, "formation_energy_ev_per_atom": -3.485, "static_dielectric_constant": 14.511, "refractive_index": 1.967, "tauc_gap_ev": 5.162, "bulk_modulus_gpa": 128.863, "shear_modulus_gpa": 50.09, "electronic_dielectric_constant": 3.764, "hse06_gap_between_levels_at_gamma_ev": 4.96, "failures": [], "structure_from_the_learned_potential": {"cubic_cell_side_angstrom": 10.724, "positions_angstrom": {"Hf": [[4.202, 1.822, 3.605], [7.028, 5.013, 9.92], [2.704, 9.229, 3.784], [0.904, 1.212, 4.264], [7.964, 8.242, 7.838], [5.057, 7.842, 1.882], [10.419, 1.463, 0.641], [8.049, 9.515, 0.718], [7.806, 6.062, 2.105], [9.401, 5.126, 7.758], [2.195, 6.21, 4.434], [4.229, 2.796, 9.609], [4.621, 8.841, 6.935], [2.634, 0.641, 7.075], [8.727, 2.325, 5.425], [1.342, 4.49, 9.482], [5.515, 10.427, 9.622], [6.942, 2.943, 1.799], [10.403, 9.384, 5.74], [2.024, 7.406, 0.988], [1.784, 7.159, 7.404], [0.379, 9.939, 9.341], [4.648, 5.102, 6.997], [1.71, 3.854, 1.764], [1.726, 3.622, 6.446]], "Mg": [[9.868, 7.195, 10.223], [2.945, 0.129, 1.043], [8.317, 1.746, 8.802], [7.313, 8.886, 4.205], [10.299, 4.771, 4.557], [10.252, 8.667, 2.721], [7.784, 5.818, 5.195], [5.228, 7.183, 4.685], [5.777, 1.847, 6.713], [4.937, 7.291, 9.676], [4.849, 4.563, 3.933], [8.538, 0.667, 2.923]], "O": [[5.114, 3.309, 7.84], [1.555, 7.969, 5.413], [5.616, 5.844, 8.585], [3.404, 7.967, 8.403], [7.343, 9.901, 2.534], [5.265, 2.567, 5.023], [9.229, 8.557, 4.367], [6.327, 8.383, 5.966], [6.008, 8.693, 8.557], [3.843, 6.879, 0.492], [0.682, 2.197, 2.454], [5.511, 1.607, 2.19], [7.254, 0.372, 9.923], [1.121, 4.929, 3.337], [4.827, 0.26, 7.662], [3.433, 3.426, 2.776], [3.907, 6.383, 3.337], [8.16, 4.542, 0.818], [2.964, 3.826, 10.66], [8.813, 4.299, 5.962], [3.404, 9.96, 5.721], [5.91, 3.361, 10.587], [3.19, 9.026, 1.691], [6.591, 7.268, 3.234], [8.516, 1.805, 1.228], [2.535, 1.982, 5.316], [1.422, 7.609, 2.909], [1.228, 0.237, 0.262], [3.248, 4.599, 5.408], [0.868, 5.548, 6.01], [0.465, 3.239, 0.105], [3.791, 7.054, 6.128], [0.116, 2.935, 5.215], [9.968, 0.913, 9.453], [8.953, 7.687, 1.304], [5.882, 5.462, 5.468], [7.843, 2.411, 3.693], [0.766, 8.319, 10.544], [0.752, 9.938, 3.881], [2.161, 10.349, 8.615], [8.951, 5.699, 3.632], [8.997, 8.914, 9.558], [8.4, 6.375, 9.161], [4.708, 8.875, 3.69], [6.388, 6.597, 0.519], [2.77, 0.46, 3.1], [4.137, 0.968, 10.397], [2.689, 5.154, 7.977], [0.333, 6.161, 8.783], [5.724, 9.161, 0.441], [6.377, 4.608, 2.725], [9.607, 0.664, 4.607], [0.805, 0.351, 6.302], [9.713, 10.292, 1.526], [0.238, 3.729, 7.94], [8.781, 9.686, 6.876], [2.602, 2.483, 8.032], [7.672, 1.663, 6.93], [8.663, 6.761, 6.688], [0.394, 8.592, 7.642], [1.208, 5.594, 0.612], [8.231, 3.807, 8.757]]}}, "structure_relaxed_by_dft": {"cubic_cell_side_angstrom": 10.708, "positions_angstrom": {"Hf": [[4.194, 1.81, 3.604], [7.015, 5.008, 9.899], [2.704, 9.209, 3.797], [0.906, 1.204, 4.262], [7.941, 8.228, 7.818], [5.05, 7.822, 1.882], [10.407, 1.459, 0.637], [8.034, 9.524, 0.712], [7.796, 6.052, 2.094], [9.387, 5.126, 7.743], [2.194, 6.205, 4.424], [4.209, 2.78, 9.602], [4.614, 8.823, 6.925], [2.643, 0.647, 7.074], [8.716, 2.331, 5.401], [1.34, 4.475, 9.467], [5.504, 10.409, 9.61], [6.927, 2.939, 1.774], [10.39, 9.362, 5.736], [2.019, 7.393, 0.991], [1.777, 7.141, 7.391], [0.373, 9.923, 9.326], [4.639, 5.091, 6.986], [1.699, 3.843, 1.756], [1.719, 3.614, 6.437]], "Mg": [[9.844, 7.196, 10.207], [2.94, 0.127, 1.057], [8.313, 1.746, 8.772], [7.302, 8.88, 4.198], [10.291, 4.768, 4.553], [10.233, 8.653, 2.717], [7.782, 5.83, 5.177], [5.225, 7.164, 4.685], [5.776, 1.854, 6.709], [4.936, 7.281, 9.663], [4.846, 4.54, 3.932], [8.527, 0.671, 2.912]], "O": [[5.091, 3.299, 7.83], [1.549, 7.96, 5.41], [5.611, 5.843, 8.566], [3.398, 7.958, 8.392], [7.325, 9.896, 2.536], [5.273, 2.569, 5.01], [9.215, 8.534, 4.362], [6.328, 8.352, 5.971], [5.994, 8.683, 8.546], [3.836, 6.869, 0.481], [0.673, 2.182, 2.448], [5.492, 1.599, 2.176], [7.236, 0.39, 9.894], [1.131, 4.906, 3.343], [4.811, 0.262, 7.648], [3.414, 3.411, 2.777], [3.907, 6.372, 3.327], [8.154, 4.528, 0.809], [2.957, 3.811, 10.659], [8.806, 4.301, 5.946], [3.396, 9.947, 5.716], [5.894, 3.359, 10.564], [3.191, 9.002, 1.702], [6.588, 7.255, 3.238], [8.49, 1.781, 1.21], [2.54, 1.982, 5.319], [1.413, 7.584, 2.908], [1.226, 0.225, 0.267], [3.246, 4.585, 5.403], [0.875, 5.548, 6.006], [0.454, 3.24, 0.099], [3.78, 7.04, 6.115], [0.117, 2.93, 5.207], [9.956, 0.913, 9.43], [8.931, 7.683, 1.299], [5.883, 5.451, 5.469], [7.84, 2.425, 3.668], [0.764, 8.302, 10.525], [0.753, 9.912, 3.88], [2.162, 10.33, 8.604], [8.952, 5.692, 3.615], [8.973, 8.91, 9.55], [8.381, 6.379, 9.136], [4.71, 8.86, 3.708], [6.377, 6.588, 0.521], [2.758, 0.456, 3.106], [4.123, 0.959, 10.384], [2.688, 5.155, 7.964], [0.328, 6.151, 8.779], [5.731, 9.151, 0.441], [6.359, 4.601, 2.71], [9.593, 0.662, 4.596], [0.817, 0.339, 6.285], [9.707, 10.282, 1.531], [0.227, 3.727, 7.921], [8.768, 9.681, 6.876], [2.578, 2.499, 8.045], [7.668, 1.664, 6.907], [8.673, 6.769, 6.664], [0.386, 8.573, 7.638], [1.213, 5.583, 0.616], [8.21, 3.806, 8.733]]}}, "run_times": ["melt and quench on the learned potential PET-MAD-S 1.6 (with VASP's single points, to correct its pressure), 6 runs (99 to 101 atoms): 3,745 to 10,158 s each on 4 vCPUs (AMD EPYC, Intel Xeon).", "r²SCAN+rVV10 relaxation in VASP, 6 runs (99 to 101 atoms): 242 to 512 s each on 16 vCPUs (AMD EPYC, Intel Xeon).", "r²SCAN response to a field in VASP, 4 runs (99 to 101 atoms): 745 to 1,929 s each on 16 vCPUs (AMD EPYC, Intel Xeon).", "r²SCAN+rVV10 force constants in VASP, 4 runs (99 to 101 atoms): 468 to 816 s each on 16 vCPUs (AMD EPYC, Intel Xeon).", "r²SCAN+rVV10 elastic constants in VASP, 5 runs (99 to 101 atoms): 737 to 1,262 s each on 16 vCPUs (AMD EPYC, Intel Xeon).", "HSE06 levels in VASP, 4 runs (99 to 101 atoms): 170 to 598 s each on 16 vCPUs (AMD EPYC, Intel Xeon).", "r²SCAN optical spectrum in VASP, 4 runs (99 to 101 atoms): 441 to 832 s each on 16 vCPUs (AMD EPYC, Intel Xeon).", "r²SCAN+rVV10 elastic constants in VASP, with no result: 819 s on 16 vCPUs (Intel Xeon)."]}